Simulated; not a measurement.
{"formula": "C4H14N2O10Te2V2", "space_group": "P-1", "property": "orbital make-up of the electronic states", "method": {"name": "r²SCAN+U+rVV10 (U = 1 eV on V), with Löwdin's projections of the states", "program": "our DFT code", "known_error": "In our tests on eleven compounds of Cr to Ni, VASP's U, which acts on other orbitals than our DFT code's, gave the d states 1 to 9 points more of the valence edge, in one made the lowest empty state another band's, and moved the d states' centre up by up to 0.4 eV and the anion's p down by up to 0.6 in the five where those were compared, while another choice of orbitals often changes a share by 10 to 60% of itself."}, "notes": ["Our DFT code projects the states on free atoms' orbitals, made orthogonal by Löwdin's method, and our own script averages over energy, so counts and shares are approximate.", "A shell's centre is the mean energy of the middle 80% of its filled states, over all its element's atoms, and its marks are the means around their 10% and 90% points. Its count includes its share of the bonds, so a formally empty shell has one too.", "What a shell has below the lowest energy that is counted, as in the 2s bands of N, O and F, is left out, so its count can be short.", "Energies are from the valence-band top, and states are counted down to −12 eV, or −17 for Te 5s. A shell may have gaps between its marks, so its centre is a mean and needn't be a level. Weight in a distant band can pull a mark far out, and the centre too.", "The U lowers the filled states of the shell that it acts on and raises the empty ones, so these figures depend on its size.", "The shares of the highest filled and the lowest empty state are means over any states that are degenerate with them. Those within 0.3 eV can differ, since a flatter band nearby can outweigh that state.", "The rest of the states lies in shells that aren't named, such as most elements' outer s, or in no orbital, as between the atoms. Most metals' empty p shells aren't projected on, so their neighbours' counts and shares take in part of that weight.", "These states are calculated without spin–orbit coupling, which would split Te 5p.", "The remaining notes are on the crystal's structure and ground state.", "In our tests on oxides, the gap in r²SCAN with a U missed measured ones by 0.5 eV on average, and was about as often too wide as too narrow."], "structure": {"cell": {"a": 5.602, "b": 6.364, "c": 9.428, "alpha": 84.09, "beta": 84.74, "gamma": 80.18}, "sites": [["N", "2i", 0.2008, 0.1706, 0.1644], ["H", "2i", 0.1192, 0.1401, 0.0764], ["H", "2i", 0.0819, 0.286, 0.2183], ["H", "2i", 0.2311, 0.0328, 0.2316], ["H", "2i", 0.2372, 0.4906, 0.9735], ["H", "2i", 0.3305, 0.5858, 0.1255], ["H", "2i", 0.4601, 0.7614, 0.7945], ["H", "2i", 0.4691, 0.8628, 0.9601], ["V", "2i", 0.1738, 0.2556, 0.7139], ["C", "2i", 0.3861, 0.4736, 0.0435], ["C", "2i", 0.4323, 0.2479, 0.114], ["O", "2i", 0.0319, 0.8283, 0.3905], ["O", "2i", 0.1218, 0.1526, 0.877], ["O", "2i", 0.1414, 0.5246, 0.7102], ["O", "2i", 0.3433, 0.4543, 0.4263], ["O", "2i", 0.4845, 0.1515, 0.6556], ["Te", "2i", 0.3226, 0.7194, 0.5063]], "relaxed_in": "r²SCAN+U+rVV10 (U = 1 eV on V)", "starting_structure": "a measured one from the Crystallography Open Database"}, "values": {"filled_shells": {"N 2p": {"electrons_per_atom": 3.9, "centre_eV": -7.06, "lower_mark_eV": -8.9, "upper_mark_eV": -3.6}, "H 1s": {"electrons_per_atom": 0.6, "centre_eV": -5.44, "lower_mark_eV": -9.3, "upper_mark_eV": -2.2}, "V 3d": {"electrons_per_atom": 2.9, "centre_eV": -3.13, "lower_mark_eV": -5.0, "upper_mark_eV": -1.7}, "C 2p": {"electrons_per_atom": 3.0, "centre_eV": -4.42, "lower_mark_eV": -8.3, "upper_mark_eV": -2.2}, "O 2p": {"electrons_per_atom": 4.9, "centre_eV": -2.38, "lower_mark_eV": -5.2, "upper_mark_eV": -0.8}, "Te 5s": {"electrons_per_atom": 1.4, "centre_eV": -8.0, "lower_mark_eV": -10.6, "upper_mark_eV": -0.5}, "Te 5p": {"electrons_per_atom": 1.8, "centre_eV": -4.24, "lower_mark_eV": -5.8, "upper_mark_eV": -0.6}}, "shares_within_0.3_eV_of_the_valence_band_top_percent": {"O 2p": 65, "Te 5p": 16, "Te 5s": 11, "V 3d": 4, "the rest": 3}, "shares_within_0.3_eV_of_the_conduction_band_bottom_percent": {"V 3d": 63, "O 2p": 19, "Te 5p": 11, "H 1s": 1, "the rest": 6}, "shares_of_the_highest_filled_state_percent": {"O 2p": 66, "Te 5p": 15, "Te 5s": 12, "V 3d": 3, "the rest": 3}, "shares_of_the_lowest_empty_state_percent": {"V 3d": 59, "O 2p": 15, "Te 5p": 15, "H 1s": 2, "the rest": 8}}, "ground_state": {"method": "r²SCAN+U+rVV10", "program": "our DFT code", "energy_above_hull_meV_per_atom": 170, "magnetic_order": "none"}, "run_times": {"this_property": ["Our DFT code, r²SCAN+U+rVV10 single point with density of states (34 atoms, 60 k-points, 540-point k-mesh for the density of states): 69 s on 16 vCPUs (AMD EPYC)."]}}